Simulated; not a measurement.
{"formula": "Co3B", "space_group": "Pnma", "property": "surface energy and work function", "of": {"face": "(1 0 0)", "termination": "Co, with B at 0.73 Å beneath it as cut"}, "method": {"name": "r²SCAN on a slab", "program": "dft", "known_error": "In our r²SCAN tests on four faces of Fe and Ni, work functions were 0.25 to 1.0 eV too low, and Fe's mean surface energy matched measurement; other magnets' are untested."}, "notes": ["The slab was started in the crystal's magnetic order, and no other was tried at the face.", "The surface stress is rough: in our test on one face of a metal, it went from 0.8 to 1.9 N/m with the mesh and the thickness.", "The moments are sizes, for each element's outermost atoms, however deep those lie. Each is within a sphere whose radius is about 0.4 of its atom's shortest bond, so a change in that bond at the face changes the value by that alone.", "The cut isn't flat, but goes round some atoms.", "The cut breaks 69.1 Co–Co (2.43 to 2.75 Å) and 20.7 Co–B (2.02 to 2.03 Å) bonds per nm², for the two new faces together.", "The slab is bare and stoichiometric. A learned potential (PET-OMat) chose its cut and starting positions, from which r²SCAN relaxed it. A reconstruction may have been missed, and no other thickness was tried.", "The remaining notes are on the crystal's structure and ground state.", "r²SCAN puts the magnetic metals Cr, Fe and Co too low in energy beside many of their compounds, so one that has been made can seem unstable, most of all where that element is among its competing phases.", "r²SCAN can give a metal moments that are too large, or that the real one lacks, and can choose the wrong order."], "values": {"surface_energy_J_per_m2": 2.81, "work_function_eV": 4.41, "tensile_surface_stress_averaged_over_directions_N_per_m": 3.1, "outer_atoms_move_out_from_slab_middle_A": {"Co": -0.21}, "moment_within_spheres_of_topmost_atoms_μB": {"Co": 1.89}, "their_moment_within_spheres_in_the_crystal_μB": {"Co": 1.5}}, "structure": {"cell": {"a": 5.11, "b": 6.571, "c": 4.403}, "sites": [["Co", "4c", 0.0229, 0.25, 0.1345], ["Co", "8d", 0.1837, 0.0594, 0.6507], ["B", "4c", 0.3801, 0.25, 0.9392]], "relaxed_in": "r²SCAN", "starting_structure": "a measured one from the Crystallography Open Database", "slab": {"atoms": 48, "thickness_A": 15.3, "surface_cell": {"a": 4.4, "b": 6.57, "gamma": 90.0}}}, "ground_state": {"method": "r²SCAN", "program": "dft", "energy_above_hull_meV_per_atom": 36, "magnetic_order": "ferromagnetic"}, "run_times": {"this_property": ["The learned potential PET-OMat, first guess at the structure, which DFT may not use (16 atoms): 8 s on 4 vCPUs (AMD EPYC).", "The learned potential PET-OMat, screening and relaxations of candidate slabs, 3 runs (at most 96 atoms): from 83 s (1 face) to 3.9 min (12 faces) on 16 vCPUs (AMD EPYC), summing to 6.7 min.", "r²SCAN relaxation in a fixed cell, 4 runs (spin-polarised, cell with vacuum): from 2.3 min (32 atoms, 72 k-points, 5 steps) to 10 min (64 atoms, 40 k-points, 7 steps) on 16 vCPUs, summing to 21 min.", "r²SCAN single point, 8 runs (spin-polarised): from 40 s (16 atoms, 1,430 k-points) to 5.3 min (64 atoms, 77 k-points, cell with vacuum) on 16 vCPUs (AMD EPYC), summing to 18 min.", "Together these used 12 vCPU-hours.", "These runs were for 4 cuts of its faces together."]}}